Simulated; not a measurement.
{"title": "The residual resistivity of W (bcc) with Ar on sites of W, 3.0 for each 100 of all its sites", "composition, at.%": {"W": 97.0, "Ar": 3.0}, "the perfect crystal": "W (bcc), Im-3m (229)", "series": ["The residual resistivity of W (bcc) with Ar on sites of W", "The residual resistivity of W (bcc) with defects, about 3 for each 100 of all the crystal's sites", "The residual resistivity of metals with Ar on sites of the host, about 3 for each 100 of all the crystal's sites"], "method": "The Kubo–Greenwood formula, summed by our own script on the levels and velocities of plane-wave PAW DFT in VASP 6.6.1, in r²SCAN, PBEsol and LDA, all on structures that PBEsol relaxed at 400 eV on 2×2×2 k-points. Each method has one self-consistent run on each cell, on 8 other inequivalent k-points, at 400 eV, with a Gaussian smearing of 0.1 eV and the PBE PAW datasets Ar and W. The runs have no spin, and no moments were tried. A periodic cell conducts perfectly by itself, so each one's conductivity, as a mean over directions, was summed with an added scattering rate η of 0.1 to 0.5 eV (a Lorentzian's half width), and fitted to 1/(ρ + aη) + cη. The result is the cells' mean ρ, and the extrapolation is our own. The atoms are at rest, so it leaves out phonons, as well as grain boundaries, surfaces, spin–orbit coupling and localisation beyond the cell.", "structures found by": "Three supercells of different shapes each had 200 W sites. In each, 6 random W atoms were replaced by Ar. Each cell was shaken and relaxed on the learned potential PET-MAD, and PBEsol then relaxed its atoms and its cell. The disorder is frozen in, and wasn't annealed. We didn't calculate whether the crystal would hold so much, or would hold it in this form, so a real film may instead have other defects, clusters or a second phase.", "our tests": "We compared about 680 of our results with about 3 defects for each 100 sites, in PBEsol, with the dilute limit by another method and program, which they needn't match exactly. In hosts with ample carriers, about 530 defects with no spin gave a median of 0.99 times that limit, with four fifths between 0.78 and 1.22 times, and all between 0.3 and 2.5. Another 70 weak scatterers, whose limit is under 5 µΩ·cm, gave 0.8 to 2.3 times, and 34 that were run with spin 0.2 to 1.9. In semimetals and other hosts with few carriers, 46 gave 0.1 to 3.3 times. That leaves out the cases that we call unresolved and ten whose guests lay in another place, and no larger amount was compared. The functionals share these errors, so their spread is no bound on them.", "lab check": "This method narrowly passed its lab check on crystals. r²SCAN (or PBEsol, for three with moments) was off by a factor of 1.32 on average, where our limit for passing is 1.35, against the measured residual resistivities of 21 crystals with 2 to 26% of vacancies or solutes. It gave 0.6 to 1.3 times the measured value, but 3.5 times for one nitride whose perfect crystal is unstable. It put in the right order all ten pairs that differ only in amount, and whose measured values differ by over 20%. None had interstitials or exchanged atoms, and none was of NiAl, TiN, Ru, Mo, Rh or Ir.", "doubts": ["Spin–orbit coupling, which these values lack, raised the resistivity of a lone defect of their sort by 55% in our other runs."], "results": {"r²SCAN": {"the residual resistivity, in µΩ·cm": 41.5, "the same from each cell alone, µΩ·cm": [38.4, 38.3, 47.8], "the same from η of 0.2 to 0.6 eV, µΩ·cm": 43.5, "the same for the perfect crystal, which should give zero, µΩ·cm": 0.1, "states at the Fermi level, per eV and atom": 0.42, "the perfect crystal's states there": 0.4}, "PBEsol": {"the residual resistivity, in µΩ·cm": 35.2, "the same from each cell alone, µΩ·cm": [32.6, 35.9, 37.2], "the same from η of 0.2 to 0.6 eV, µΩ·cm": 37.7, "the same for the perfect crystal, which should give zero, µΩ·cm": 0.1, "states at the Fermi level, per eV and atom": 0.46, "the perfect crystal's states there": 0.44}, "LDA": {"the residual resistivity, in µΩ·cm": 33.7, "the same from each cell alone, µΩ·cm": [31.8, 34.3, 35.2], "the same from η of 0.2 to 0.6 eV, µΩ·cm": 36.2, "the same for the perfect crystal, which should give zero, µΩ·cm": 0.1, "states at the Fermi level, per eV and atom": 0.46, "the perfect crystal's states there": 0.45}}, "the methods' range, as % of their mean": 21, "the resistivity over the number of defects for each 100 of all the sites, µΩ·cm": {"r²SCAN": 14, "PBEsol": 12, "LDA": 11}, "each element's rough share of the states at the Fermi level within the atoms' spheres, in r²SCAN, %": {"W": 98, "Ar": 2}, "the relaxed cells, in PBEsol": {"density, g/cm³": 19.1, "the perfect crystal's density, g/cm³": 19.7, "swelling over the perfect crystal with as many sites, % by volume (unsure by 0.5 points or more)": 0.4, "the largest principal strain of any cell against the perfect crystal, at equal volumes, % (unsure by up to 2 points)": 0.1, "rms move of the atoms from their sites, Å": 0.04, "shortest and typical distance from an atom of the first element to the nearest of the second, Å": {"Ar–Ar": [2.52, 5.2], "Ar–W": [2.46, 2.65], "W–W": [2.61, 2.7]}}, "the first cell": {"vectors, Å": [[-3.145, -6.297, -12.601], [3.15, -12.588, 6.296], [-14.168, -1.569, 4.727]], "atoms, Å": [["Ar", -7.85, -10.98, -4.75], ["Ar", -9.42, -15.72, -0.02], ["Ar", -4.71, -11.03, 1.56], ["Ar", -12.52, -6.21, 3.16], ["Ar", -9.6, -3.31, 3.25], ["Ar", -8.13, -1.82, 1.85], ["W", -9.45, -18.82, -3.14], ["W", -7.85, -17.31, -4.75], ["W", -6.29, -15.74, -6.3], ["W", -6.27, -18.86, -3.12], ["W", -4.71, -17.31, -4.73], ["W", -3.15, -15.74, -6.3], ["W", -1.58, -14.16, -7.87], ["W", -1.57, -17.31, -4.73], ["W", -14.16, -14.16, -4.71], ["W", -12.6, -12.59, -6.3], ["W", -14.17, -17.3, -1.58], ["W", -12.59, -15.73, -3.16], ["W", -11.02, -14.15, -4.74], ["W", -9.45, -12.59, -6.33], ["W", -7.86, -11.01, -7.94], ["W", -6.28, -9.44, -9.47], ["W", -4.71, -7.88, -11.03], ["W", -12.58, -18.89, -0.01], ["W", -11.03, -17.32, -1.6], ["W", -9.44, -15.73, -3.2], ["W", -7.86, -14.2, -4.73], ["W", -6.28, -12.61, -6.31], ["W", -4.72, -11.02, -7.87], ["W", -3.14, -9.44, -9.44], ["W", -7.85, -17.31, -1.6], ["W", -6.29, -15.73, -3.15], ["W", -4.72, -14.16, -4.74], ["W", -3.13, -12.59, -6.3], ["W", -1.57, -11.02, -7.87], ["W", -4.71, -17.31, -1.6], ["W", -3.15, -15.73, -3.16], ["W", -1.57, -14.16, -4.73], ["W", -0.01, -15.74, -3.15], ["W", -15.74, -9.44, -6.3], ["W", -14.17, -7.86, -7.86], ["W", -14.17, -11.01, -4.71], ["W", -12.59, -9.44, -6.24], ["W", -10.95, -7.85, -7.76], ["W", -14.17, -14.16, -1.58], ["W", -12.59, -12.6, -3.13], ["W", -11.05, -11.02, -4.7], ["W", -9.44, -9.44, -6.29], ["W", -7.85, -7.86, -7.87], ["W", -6.28, -6.29, -9.45], ["W", -12.63, -15.74, 0.0], ["W", -11.02, -14.14, -1.6], ["W", -9.45, -12.6, -3.14], ["W", -6.28, -9.43, -6.32], ["W", -4.72, -7.87, -7.87], ["W", -3.14, -6.3, -9.46], ["W", -11.03, -17.32, 1.58], ["W", -7.85, -14.13, -1.58], ["W", -6.29, -12.61, -3.14], ["W", -4.67, -11.01, -4.73], ["W", -3.13, -9.44, -6.3], ["W", -1.58, -7.86, -7.86], ["W", -7.86, -17.32, 1.59], ["W", -6.25, -15.75, -0.01], ["W", -4.71, -14.16, -1.59], ["W", -3.13, -12.59, -3.16], ["W", -1.57, -11.01, -4.73], ["W", -3.13, -15.74, -0.01], ["W", -1.58, -14.15, -1.57], ["W", -0.01, -12.59, -3.15], ["W", 0.01, -15.74, 0.0], ["W", -14.17, -7.87, -4.71], ["W", -12.59, -6.34, -6.28], ["W", -14.16, -11.01, -1.57], ["W", -12.6, -9.44, -3.14], ["W", -11.0, -7.87, -4.69], ["W", -9.45, -6.29, -6.29], ["W", -12.59, -12.58, 0.0], ["W", -11.02, -11.0, -1.57], ["W", -9.44, -9.43, -3.13], ["W", -7.86, -7.81, -4.72], ["W", -6.29, -6.29, -6.3], ["W", -4.72, -4.72, -7.88], ["W", -12.6, -15.73, 3.15], ["W", -11.04, -14.15, 1.58], ["W", -9.45, -12.54, 0.01], ["W", -7.86, -11.01, -1.54], ["W", -6.28, -9.43, -3.16], ["W", -4.71, -7.86, -4.73], ["W", -3.15, -6.29, -6.3], ["W", -9.44, -15.73, 3.18], ["W", -7.86, -14.15, 1.58], ["W", -6.3, -12.6, 0.0], ["W", -4.72, -11.01, -1.62], ["W", -3.13, -9.43, -3.16], ["W", -1.56, -7.85, -4.71], ["W", -6.29, -15.74, 3.14], ["W", -4.71, -14.21, 1.57], ["W", -3.13, -12.59, -0.02], ["W", -1.57, -11.01, -1.57], ["W", 0.0, -9.45, -3.16], ["W", -1.57, -14.16, 1.56], ["W", 0.01, -12.59, -0.01], ["W", 1.58, -14.17, 1.58], ["W", -15.74, -6.28, -3.16], ["W", -14.16, -7.86, -1.59], ["W", -12.59, -6.29, -3.15], ["W", -12.59, -9.43, 0.0], ["W", -11.0, -7.87, -1.59], ["W", -9.45, -6.27, -3.16], ["W", -7.85, -4.72, -4.73], ["W", -12.58, -12.59, 3.14], ["W", -11.02, -11.01, 1.58], ["W", -9.46, -9.43, 0.01], ["W", -7.86, -7.87, -1.57], ["W", -6.29, -6.28, -3.14], ["W", -4.71, -4.72, -4.73], ["W", -11.02, -14.16, 4.73], ["W", -9.46, -12.59, 3.16], ["W", -7.91, -11.01, 1.59], ["W", -6.3, -9.42, -0.01], ["W", -4.72, -7.88, -1.59], ["W", -3.16, -6.3, -3.16], ["W", -1.57, -4.72, -4.73], ["W", -9.46, -15.73, 6.29], ["W", -7.86, -14.14, 4.71], ["W", -6.32, -12.61, 3.14], ["W", -3.13, -9.43, -0.02], ["W", -1.58, -7.87, -1.57], ["W", -4.71, -14.15, 4.71], ["W", -3.14, -12.6, 3.15], ["W", -1.52, -11.01, 1.57], ["W", 0.01, -9.45, -0.01], ["W", -1.58, -14.15, 4.71], ["W", 0.0, -12.59, 3.15], ["W", 1.57, -11.01, 1.56], ["W", -14.17, -4.71, -1.58], ["W", -14.18, -7.87, 1.56], ["W", -12.59, -6.29, -0.04], ["W", -11.01, -4.71, -1.57], ["W", -12.6, -9.47, 3.15], ["W", -11.01, -7.89, 1.55], ["W", -9.44, -6.32, -0.01], ["W", -7.87, -4.72, -1.59], ["W", -6.29, -3.16, -3.16], ["W", -11.02, -11.02, 4.72], ["W", -9.46, -9.44, 3.15], ["W", -7.84, -7.9, 1.57], ["W", -6.3, -6.29, -0.01], ["W", -4.72, -4.71, -1.57], ["W", -3.16, -3.14, -3.15], ["W", -11.06, -14.13, 7.86], ["W", -9.46, -12.57, 6.3], ["W", -7.87, -11.01, 4.73], ["W", -6.29, -9.44, 3.17], ["W", -4.71, -7.83, 1.57], ["W", -3.15, -6.28, -0.01], ["W", -1.61, -4.73, -1.58], ["W", -7.97, -14.1, 7.82], ["W", -6.32, -12.57, 6.28], ["W", -4.72, -11.02, 4.76], ["W", -3.13, -9.43, 3.16], ["W", -1.56, -7.86, 1.56], ["W", -0.01, -6.31, 0.02], ["W", -3.14, -12.58, 6.31], ["W", -1.58, -11.01, 4.73], ["W", 0.02, -9.43, 3.14], ["W", 0.01, -12.58, 6.29], ["W", 1.57, -11.01, 4.72], ["W", -14.19, -4.71, 1.55], ["W", -11.02, -4.72, 1.52], ["W", -9.45, -3.15, -0.07], ["W", -12.59, -9.43, 6.3], ["W", -11.0, -7.88, 4.74], ["W", -9.37, -6.37, 3.14], ["W", -7.82, -4.81, 1.52], ["W", -6.28, -3.16, -0.03], ["W", -11.02, -11.0, 7.87], ["W", -9.45, -9.44, 6.29], ["W", -7.83, -7.89, 4.73], ["W", -6.29, -6.3, 3.14], ["W", -4.7, -4.71, 1.56], ["W", -3.14, -3.14, 0.0], ["W", -1.58, -1.57, -1.57], ["W", -9.45, -12.56, 9.46], ["W", -7.87, -11.0, 7.86], ["W", -6.3, -9.43, 6.31], ["W", -4.72, -7.86, 4.72], ["W", -3.14, -6.28, 3.13], ["W", -1.56, -4.72, 1.57], ["W", -0.01, -3.13, 0.01], ["W", -1.59, -7.87, 4.72], ["W", 0.0, -6.29, 3.16], ["W", -12.68, -3.07, 3.14], ["W", -12.6, -6.29, 6.35], ["W", -11.03, -4.72, 4.77], ["W", -7.84, -4.73, 4.75], ["W", -6.23, -3.14, 3.15], ["W", -4.71, -1.56, 1.55], ["W", -0.01, -18.86, -6.3]]}, "run_times": ["relaxations with the learned potential PET-MAD, and not DFT, 4 runs (200 atoms): 23 to 54 s each on 4 vCPUs (AMD EPYC, Intel Xeon).", "PBEsol relaxation, in VASP, 7 runs (200 atoms): 424 to 5,999 s each on 32 vCPUs (AMD EPYC, Intel Xeon).", "r²SCAN single point with optical matrix elements, in VASP, 6 runs (200 atoms): 2,029 to 4,092 s each on 32 vCPUs (AMD EPYC, Intel Xeon).", "PBEsol single point with optical matrix elements, in VASP, 6 runs (200 atoms): 1,462 to 3,381 s each on 32 vCPUs (AMD EPYC, Intel Xeon).", "LDA single point with optical matrix elements, in VASP, 6 runs (200 atoms): 1,051 to 4,768 s each on 32 vCPUs (AMD EPYC, Intel Xeon)."]}